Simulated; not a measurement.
{"material": "Ag(001) on ZnF₂(100) (rutile structure)", "family": "metal films on oxides and halides", "design": {"metal": "Ag(001)", "substrate": "ZnF2(100)"}, "interface": "Ag(001) on ZnF₂(100) (rutile structure)", "metal_structure": "fcc", "model": "A clean film on a clean face, at 0 K. It is strained to a common cell with at least six of its atoms to a layer, and never to a smaller one or a multiple of that, even where the two lattices match, so it usually meets the face at many different sites. The work of adhesion is the work to part them, or twice the metal's surface energy if that is less. The contact angle follows from it by the Young–Dupré equation.", "method": "r²SCAN+rVV10 with PAW at 450 eV, in the DFT code. The learned potential PET-MAD searched for the face's reconstruction and the film's placing, and DFT relaxed the lowest that it found, with the ceramic's lower half held and the film's outer layers rigid. There is no dipole correction. Each material's crystal and surface energy, and an insulator's band edges, were calculated once beforehand, and aren't among this design's timed runs.", "check_against_measurements": {"summary": "The work of adhesion was compared with published wetting, mostly read at second hand (Harding 1970, Ogino 1973, Li 1992, Gladkikh 2015, and others). Nearly all is of liquid drops, whose works were divided by 0.78, the median ratio of the liquids' measured tensions to the calculated surface energies. On 46 pairs, changes were 0.73 J/m² off, against 0.84 for predicting none, but changes of substrate alone were no better than predicting none, and Fe, Co and Ni on silica came out about 1 J/m² too low. So the least change is supported only for a change of metal. A single contact angle, fitted to all pairs, does better, at 0.60. Pairs that reacted in the laboratory were left out, though some are allowed here, such as Ti on MgO. The angle was not scored, and the height and the barrier are unchecked. Three pairs that were found later, on Y₂O₃ and BaTiO₃, were missed by 0.4 to 0.6 J/m², and leave those figures nearly as they are. Only 16 of the listed crystals were compared, so the rest are unchecked, as are films of Sb, Bi and compounds.", "properties": {"work of adhesion": {"bar": "missed, with an error in a change of 0.73 J/m² where at most 0.45 was allowed, and 73% of signs right where 80% were needed", "least_change_taken_as_resolved": "0.8 J/m²"}}, "failed": {"a work of adhesion's change between two substrates": "an error in a change of 0.68 J/m², against a bar of 0.45 and 0.60 for predicting no change"}}, "known_limit": "The work to part is the strained film's, while the metal's surface energy is the unstrained one. The contact angle, the cap on the work of adhesion and any interface energy therefore mix the two, and may be biased where the strain changes the film's area by over 5%, as it does in this cell. The size of that bias wasn't calculated.", "warnings": ["A barrier below about 1 eV may be no barrier at all, since r²SCAN's Fermi level stops near its own conduction edge, which lies up to 0.8 eV below HSE06's."], "work_of_adhesion_J_per_m2": 0.47, "work_to_part_J_per_m2": 0.47, "work_to_part_before_sides_relax_J_per_m2": 0.56, "work_to_part_by_PET_MAD_J_per_m2": 0.42, "given_back_as_sides_relax_J_per_m2": {"film": 0.01, "ceramic": 0.08}, "contact_angle_degrees": 130, "metal_surface_energy_J_per_m2": 1.29, "ceramic_surface_energy_mean_of_both_faces_J_per_m2": 0.8, "first_layer_above_highest_ceramic_atom_angstrom": 2.18, "first_layer_to_nearest_ceramic_atom": {"Ag–F": {"least_angstrom": 2.42, "mean_angstrom": 2.73, "film_atoms": 10, "film_atoms_near_the_least": 7, "near_means_within_angstrom": 0.35}, "Ag–Zn": {"least_angstrom": 3.05, "mean_angstrom": 3.43, "film_atoms": 10, "film_atoms_near_the_least": 5, "near_means_within_angstrom": 0.35}}, "in_the_top_angstrom_of_a_cell_of_the_bare_face": "1 F and 1 Zn", "area_angstrom2": 87.6, "film_principal_strains": [0.0278, 0.0266], "angle_as_laid_between_film_shortest_in_plane_bond_and_face_shortest_repeat_degrees": 18.5, "k_mesh": [3, 3, 1], "electron_barrier_with_HSE06_edges_eV": 0.8, "ceramic_HSE06_gap_on_its_mesh_eV": 6.19, "barrier_range_over_the_middle_atoms_eV": 0.13, "barrier_definition": "The bulk's HSE06 conduction edge, lined up on the electrostatic potential at the slab's middle atoms, less the slab's r²SCAN+rVV10 Fermi level. The range is the span of those atoms' line-ups. That span is between single sites of a thin, relaxed slab, and isn't the mean's error. In 173 test designs the innermost atoms alone moved the mean by at most about 0.25 eV.", "bulk_HSE06_and_r2SCAN_edges_seconds_on_16_CPUs": 20, "crystals": ["ZnF₂ is indexed in P42/mnm, with a = 4.683 Å, c = 3.118 Å, as DFT relaxed it. It started from the Crystallography Open Database's entry 2103615, which PET-MAD relaxed first."], "structure_relaxed_by_PET_MAD": {"cell_angstrom": [[0.0, 9.355, 0.0], [-9.366, 0.0, 0.0], [0.0, 0.0, 28.471]], "elements": ["F", "F", "F", "F", "F", "F", "Zn", "Zn", "Zn", "Zn", "Zn", "Zn", "F", "F", "F", "F", "F", "F", "F", "F", "F", "F", "F", "F", "Zn", "Zn", "Zn", "Zn", "Zn", "Zn", "F", "F", "F", "F", "F", "F", "F", "F", "F", "F", "F", "F", "Zn", "Zn", "Zn", "Zn", "Zn", "Zn", "F", "F", "F", "F", "F", "F", "F", "F", "F", "F", "F", "F", "Zn", "Zn", "Zn", "Zn", "Zn", "Zn", "F", "F", "F", "F", "F", "F", "Ag", "Ag", "Ag", "Ag", "Ag", "Ag", "Ag", "Ag", "Ag", "Ag", "Ag", "Ag", "Ag", "Ag", "Ag", "Ag", "Ag", "Ag", "Ag", "Ag", "Ag", "Ag", "Ag", "Ag", "Ag", "Ag", "Ag", "Ag", "Ag", "Ag", "Ag", "Ag", "Ag", "Ag", "Ag", "Ag", "Ag", "Ag", "Ag", "Ag"], "positions_angstrom": [[-2.964, 9.352, 5.5], [-7.647, 9.352, 5.5], [-2.964, 3.115, 5.5], [-7.647, 3.115, 5.5], [-2.964, 6.233, 5.5], [-7.647, 6.233, 5.5], [-2.39, 1.556, 6.48], [-7.073, 1.556, 6.48], [-2.39, 4.674, 6.48], [-7.073, 4.674, 6.48], [-2.39, 7.793, 6.48], [-7.073, 7.793, 6.48], [-1.305, 9.354, 7.346], [-5.988, 9.354, 7.346], [-1.305, 3.117, 7.346], [-5.988, 3.117, 7.346], [-1.305, 6.236, 7.346], [-5.988, 6.236, 7.346], [-3.711, 1.558, 7.964], [-8.394, 1.558, 7.964], [-3.711, 4.677, 7.964], [-8.394, 4.677, 7.964], [-3.711, 7.795, 7.964], [-8.394, 7.795, 7.964], [-0.002, 9.355, 8.852], [-4.685, 9.355, 8.852], [-0.002, 3.118, 8.852], [-4.685, 3.118, 8.852], [-0.002, 6.236, 8.852], [-4.685, 6.236, 8.852], [-0.923, 1.559, 9.776], [-5.606, 1.559, 9.776], [-0.923, 4.678, 9.776], [-5.606, 4.678, 9.776], [-0.923, 7.796, 9.776], [-5.606, 7.796, 9.776], [-3.327, -0.0, 10.398], [-8.011, 0.004, 10.403], [-3.328, 3.118, 10.403], [-8.012, 3.118, 10.399], [-3.33, 6.236, 10.402], [-8.011, 6.236, 10.4], [-2.324, 1.561, 11.182], [-7.011, 1.56, 11.186], [-2.323, 4.679, 11.18], [-7.011, 4.676, 11.183], [-2.328, 7.8, 11.18], [-7.009, 7.796, 11.179], [-1.371, 9.359, 12.138], [-6.06, 9.35, 12.151], [-1.374, 3.123, 12.151], [-6.054, 3.114, 12.135], [-1.376, 6.243, 12.14], [-6.056, 6.234, 12.144], [-3.606, 1.538, 12.781], [-8.292, 1.582, 12.799], [-3.594, 4.666, 12.79], [-8.298, 4.685, 12.783], [-3.61, 7.789, 12.787], [-8.291, 7.81, 12.775], [0.013, 9.388, 13.528], [-4.681, 9.323, 13.548], [-0.005, 3.152, 13.561], [-4.661, 3.087, 13.52], [0.014, 6.263, 13.527], [-4.666, 6.212, 13.531], [-0.657, 1.591, 14.608], [-5.305, 1.529, 14.604], [-0.618, 4.731, 14.631], [-5.33, 4.636, 14.573], [-0.627, 7.835, 14.594], [-5.285, 7.744, 14.64], [-5.401, 13.373, 16.968], [-4.432, 10.557, 16.959], [-3.502, 7.761, 16.956], [-2.593, 14.322, 16.953], [-8.18, 12.433, 16.998], [-7.291, 9.66, 16.978], [-6.372, 6.855, 16.931], [-1.664, 11.523, 16.919], [-10.079, 8.694, 16.957], [-9.125, 15.214, 16.971], [-4.464, 15.255, 18.899], [-3.513, 12.442, 18.898], [-2.581, 9.641, 18.9], [-1.647, 6.824, 18.912], [-7.252, 14.328, 18.915], [-6.31, 11.508, 18.924], [-5.393, 8.696, 18.906], [-10.087, 13.365, 18.915], [-9.163, 10.563, 18.911], [-8.209, 7.761, 18.905], [-5.394, 13.376, 20.933], [-4.458, 10.569, 20.933], [-3.521, 7.763, 20.933], [-2.585, 14.311, 20.933], [-8.204, 12.44, 20.933], [-7.268, 9.634, 20.933], [-6.331, 6.827, 20.933], [-1.648, 11.505, 20.933], [-10.077, 8.698, 20.933], [-9.141, 15.247, 20.933], [-4.458, 15.247, 22.971], [-3.521, 12.44, 22.971], [-2.585, 9.634, 22.971], [-1.648, 6.827, 22.971], [-7.268, 14.311, 22.971], [-6.331, 11.505, 22.971], [-5.394, 8.698, 22.971], [-10.077, 13.376, 22.971], [-9.141, 10.569, 22.971], [-8.204, 7.763, 22.971]]}, "structure_relaxed_by_DFT": {"cell_angstrom": [[0.0, 9.355, 0.0], [-9.366, 0.0, 0.0], [0.0, 0.0, 28.471]], "elements": ["F", "F", "F", "F", "F", "F", "Zn", "Zn", "Zn", "Zn", "Zn", "Zn", "F", "F", "F", "F", "F", "F", "F", "F", "F", "F", "F", "F", "Zn", "Zn", "Zn", "Zn", "Zn", "Zn", "F", "F", "F", "F", "F", "F", "F", "F", "F", "F", "F", "F", "Zn", "Zn", "Zn", "Zn", "Zn", "Zn", "F", "F", "F", "F", "F", "F", "F", "F", "F", "F", "F", "F", "Zn", "Zn", "Zn", "Zn", "Zn", "Zn", "F", "F", "F", "F", "F", "F", "Ag", "Ag", "Ag", "Ag", "Ag", "Ag", "Ag", "Ag", "Ag", "Ag", "Ag", "Ag", "Ag", "Ag", "Ag", "Ag", "Ag", "Ag", "Ag", "Ag", "Ag", "Ag", "Ag", "Ag", "Ag", "Ag", "Ag", "Ag", "Ag", "Ag", "Ag", "Ag", "Ag", "Ag", "Ag", "Ag", "Ag", "Ag", "Ag", "Ag"], "positions_angstrom": [[-2.964, 9.352, 5.5], [-7.647, 9.352, 5.5], [-2.964, 3.115, 5.5], [-7.647, 3.115, 5.5], [-2.964, 6.233, 5.5], [-7.647, 6.233, 5.5], [-2.39, 1.556, 6.48], [-7.073, 1.556, 6.48], [-2.39, 4.674, 6.48], [-7.073, 4.674, 6.48], [-2.39, 7.793, 6.48], [-7.073, 7.793, 6.48], [-1.305, 9.354, 7.346], [-5.988, 9.354, 7.346], [-1.305, 3.117, 7.346], [-5.988, 3.117, 7.346], [-1.305, 6.236, 7.346], [-5.988, 6.236, 7.346], [-3.711, 1.558, 7.964], [-8.394, 1.558, 7.964], [-3.711, 4.677, 7.964], [-8.394, 4.677, 7.964], [-3.711, 7.795, 7.964], [-8.394, 7.795, 7.964], [-0.002, 9.355, 8.852], [-4.685, 9.355, 8.852], [-0.002, 3.118, 8.852], [-4.685, 3.118, 8.852], [-0.002, 6.236, 8.852], [-4.685, 6.236, 8.852], [-0.923, 1.559, 9.776], [-5.606, 1.559, 9.776], [-0.923, 4.678, 9.776], [-5.606, 4.678, 9.776], [-0.923, 7.796, 9.776], [-5.606, 7.796, 9.776], [-3.297, 0.004, 10.33], [-7.981, -0.005, 10.334], [-3.293, 3.117, 10.336], [-7.983, 3.118, 10.327], [-3.296, 6.232, 10.334], [-7.983, 6.237, 10.332], [-2.325, 1.564, 11.232], [-7.027, 1.554, 11.222], [-2.315, 4.674, 11.229], [-7.036, 4.678, 11.228], [-2.335, 7.798, 11.219], [-7.018, 7.793, 11.229], [-1.315, 9.357, 12.024], [-6.012, 9.352, 12.056], [-1.31, 3.118, 12.062], [-6.015, 3.118, 12.022], [-1.32, 6.243, 12.042], [-6.005, 6.232, 12.035], [-3.61, 1.548, 12.792], [-8.29, 1.569, 12.794], [-3.595, 4.664, 12.784], [-8.309, 4.683, 12.805], [-3.613, 7.8, 12.78], [-8.283, 7.79, 12.801], [-0.014, 9.365, 13.543], [-4.721, 9.346, 13.587], [-0.033, 3.134, 13.632], [-4.719, 3.107, 13.525], [-0.048, 6.24, 13.592], [-4.688, 6.231, 13.539], [-0.918, 1.546, 14.382], [-5.577, 1.568, 14.396], [-0.954, 4.697, 14.414], [-5.57, 4.678, 14.352], [-0.927, 7.825, 14.36], [-5.543, 7.767, 14.424], [-5.385, 13.344, 16.667], [-4.409, 10.54, 16.633], [-3.505, 7.76, 16.581], [-2.614, 14.322, 16.554], [-8.204, 12.438, 16.561], [-7.313, 9.654, 16.567], [-6.381, 6.833, 16.609], [-1.685, 11.52, 16.618], [-10.055, 8.698, 16.649], [-9.089, 15.229, 16.598], [-4.454, 15.259, 18.524], [-3.511, 12.445, 18.54], [-2.581, 9.616, 18.546], [-1.648, 6.803, 18.53], [-7.266, 14.301, 18.544], [-6.339, 11.488, 18.54], [-5.404, 8.696, 18.528], [-10.081, 13.377, 18.528], [-9.143, 10.58, 18.533], [-8.202, 7.763, 18.54], [-5.395, 13.371, 20.514], [-4.459, 10.565, 20.514], [-3.522, 7.758, 20.514], [-2.586, 14.307, 20.514], [-8.205, 12.436, 20.514], [-7.268, 9.629, 20.514], [-6.332, 6.823, 20.514], [-1.649, 11.5, 20.514], [-10.078, 8.694, 20.514], [-9.142, 15.242, 20.514], [-4.459, 15.242, 22.551], [-3.522, 12.436, 22.551], [-2.586, 9.629, 22.551], [-1.649, 6.823, 22.551], [-7.268, 14.307, 22.551], [-6.332, 11.5, 22.551], [-5.395, 8.694, 22.551], [-10.078, 13.371, 22.551], [-9.142, 10.565, 22.551], [-8.205, 7.758, 22.551]]}, "run_times": ["search of a film's placings with PET-MAD (112 atoms): 46 s on 16 vCPUs (AMD EPYC).", "r²SCAN+rVV10 relaxation of a slab, 5 runs (40 to 112 atoms): 63 to 533 s each on 16 vCPUs (AMD EPYC, Intel Xeon).", "r²SCAN+rVV10 levels of a slab (112 atoms): 107 s on 16 vCPUs (AMD EPYC)."]}